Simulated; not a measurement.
{"formula": "VCr3Rh4", "space_group": "I4/mmm", "property": "relaxed structure and formation energy", "method": {"name": "r²SCAN", "program": "dft", "known_error": "On magnetic metals in our tests, it missed measured formation enthalpies by 0.08 eV per atom and volumes by 2% on average. Its competing phases and elements may have used any of our builds. Put on one zero, their energies agreed within 0.13 meV per atom in nine of ten, but about one magnetic run in fifty ended in another state."}, "notes": ["A learned potential took the relaxation's first steps, and DFT finished it. No distortion of lower symmetry was looked for, except any that an order of spins or orbitals brings, so the crystal may be unstable against one.", "The hull is built from a list of measured and predicted phases of these elements, in the same method. Most of those were relaxed by a learned potential and then loosely by DFT, which in a few left the potential's cell as it was.", "In our tests the cohesive energies of 22 transition metals missed by 0.4 eV per atom on average, and a compound carries its elements' errors in proportion.", "The states at the Fermi level are averaged over about 0.1 eV.", "A label such as Cr1 counts that element's sites, in the structure's order.", "The formation energy is relative to bcc V, antiferromagnetic bcc Cr and fcc Rh.", "Our list of phases has no other structure of this formula, so none was compared.", "r²SCAN puts the magnetic metals Cr, Fe and Co too low in energy beside many of their compounds, so one that has been made can seem unstable, most of all where that element is among its competing phases. In our tests, the formation energies of CoSb, Co₂P, Zr₂Co, HfCo₂, FeGe, FeSi and Cr₃Si lay about 0.1 to 0.2 eV per atom above measured ones, but those of Pt's alloys with Cr or Fe (CrPt₃, FePt, FePt₃ and Fe₃Pt) lay about as far below.", "r²SCAN can give a metal moments that are too large, or that the real one lacks, and can choose the wrong order.", "r²SCAN's large moments on Cr made several metals' volumes over 5% too large in our tests."], "values": {"formation_energy_eV_per_atom": -0.211, "energy_above_hull_meV_per_atom": 38, "cohesive_energy_eV_per_atom": 4.82, "band_gap_eV": 0.0, "states_at_fermi_level_per_eV_per_atom": 0.84, "unenhanced_sommerfeld_coefficient_mJ_per_K2_per_mol_of_atoms": 1.97, "density_g_per_cm3": 9.44, "volume_Å3_per_atom": 13.6, "magnetic_order": "antiferromagnetic", "kind_of_order_is_decided_in_this_method": true, "net_moment_μB_per_formula_unit": 0.0, "dimensions_of_bonding": 3, "is_polar": false, "nearest_neighbours_Å": {"Cr–Rh": 2.62, "V–Rh": 2.62}, "neighbours": {"V": "8 Rh at 2.62 Å and 4 Cr at 2.74 Å [cuboctahedron]", "Cr1": "8 Rh at 2.62 Å and 4 V at 2.74 Å [cuboctahedron]", "Cr2": "8 Rh (4 at 2.68 and 4 at 2.69 Å) and 4 Cr at 2.74 Å [cuboctahedron]", "Rh": "2 V at 2.62 Å, 6 Cr (2 at 2.62, 2 at 2.68 and 2 at 2.69 Å) and 4 Rh at 2.74 Å [cuboctahedron]"}, "shortest_distances_of_other_pairs_Å": {"V–V": 3.87}, "lowest_mixture_of_other_formulas": [{"formula": "VRh3", "space_group": "P6_3/mmc", "share_of_atoms": 0.5, "formation_energy_eV_per_atom": -0.424, "structure_is_from": "the Materials Project"}, {"formula": "CrRh", "space_group": "P4/mmm", "share_of_atoms": 0.25, "formation_energy_eV_per_atom": -0.15, "structure_is_by_analogy": true}, {"formula": "Cr", "share_of_atoms": 0.25}], "energy_above_that_mixture_meV_per_atom": 38}, "structure": {"cell": {"a": 3.869, "c": 14.54}, "sites": [["V", "2a", 0, 0, 0], ["Cr", "2b", 0, 0, 0.5], ["Cr", "4e", 0, 0, 0.2502], ["Rh", "8g", 0, 0.5, 0.1217]], "relaxed_in": "r²SCAN", "before_relaxation": {"source": "a calculated one from the Alexandria database", "space_group": "I4/mmm", "cell": {"a": 3.786, "c": 14.742}, "sites": [["V", "2a", 0, 0, 0], ["Cr", "2b", 0, 0, 0.5], ["Cr", "4e", 0, 0, 0.2496], ["Rh", "8g", 0, 0.5, 0.1282]]}}, "notes_on_the_results": {"notes": ["The VRh₃ in the mixture lies 9 meV per atom below a measured form, which is in space group Pm-3m (COD 1523066)."]}, "run_times": {"relaxation_and_ground_state": ["The learned potential PET-OMat, first guess at the structure, which DFT may not use (8 atoms): 6 s on 4 vCPUs (AMD EPYC).", "r²SCAN single point, 4 runs (8 atoms, spin-polarised): from 29 s (100 k-points) to 55 s (400 k-points, light settings) on 4 vCPUs, summing to 2.9 min.", "r²SCAN relaxation, 3 runs (spin-polarised): from 17 s (8 atoms, 400 k-points, 10 steps) to 48 s (8 atoms, 400 k-points, 8 steps) on 16 vCPUs, summing to 85 s.", "r²SCAN relaxation (8 atoms, 400 k-points, 6 steps): 18 s on 4 vCPUs (AMD EPYC).", "r²SCAN single point, 13 runs: from 8 s (8 atoms, 400 k-points, light settings) to 50 s (16 atoms, 196 k-points, spin-polarised, light settings) on 4 vCPUs, summing to 4.6 min.", "r²SCAN single point, 6 runs (16 atoms, spin-polarised): from 11 s to 41 s (both of those: 200 k-points, light settings) on 16 vCPUs, summing to 2.2 min.", "r²SCAN single point with band energies (16 atoms, 392 k-points, bands at 123 k-points, spin-polarised): 1.8 min on 16 vCPUs (Intel Xeon).", "Together these used 2.0 vCPU-hours."]}}